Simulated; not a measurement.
{"formula": "Ag2CdSiTe4", "space_group": "I-42m", "property": "point defect", "of": {"defect": "Ag on Cd's site"}, "method": {"name": "r²SCAN+rVV10 supercell at one k-point, searched from several starting structures in PBEsol, corrected for its size, and set against HSE06's band edges", "program": "VASP 6.6.1, with our DFT code for the band edges and the permittivity, and pydefect 0.10.1 for the correction", "known_error": "This sort of defect wasn't checked systematically, but donors' levels deeper than 0.1 eV were 0.4 eV from measured ones on average, and anion vacancies' 0.6 eV; formation energies were 0.5 eV off for Schottky and Frenkel pairs, nearly all in halides, and a like calculation of neutral oxygen vacancies was 0.8 eV off."}, "notes": ["Charges from +1 to −3 were calculated, in a supercell of 48 atoms whose images lie 11.7 Å apart. There, at one mean-value k-point, away from Γ, VASP relaxed 14 defect structures with PBEsol, and then, with r²SCAN+rVV10, the best at each charge that the defect held. A relaxation stops, often at its first step in the second functional, once it is predicted to gain under 4 meV more in the first or 8 meV in the second, and that gain is counted. One that runs out of steps may have up to 50 meV left. The size correction (after Kumagai and Oba) uses a static permittivity of 11.0 to 12.1 by axis.", "Where Ag has a partly filled d or f shell, its levels are less sure, since r²SCAN misplaces such a shell.", "Only the nearest neighbours are listed, so longer bonds may be left out.", "The remaining notes are on the crystal's structure and ground state.", "r²SCAN+rVV10 puts Cu's and Ag's filled d levels too high, so such a compound's gap is typically 0.6 to 1.1 eV too narrow, and can close.", "With spin–orbit coupling a gap in r²SCAN+rVV10 is usually too narrow, so it needn't be nearer the real one than the gap without."], "caution": "Some of these results are doubtful; see the notes after them.", "values": {"host_band_gap_eV": 1.11, "stable_charges": [0, -1], "transition_levels": [{"charges": "0/-1", "above_valence_band_eV": 0.04, "below_conduction_band_eV": 1.07, "kind": "shallow acceptor"}], "formation_energy_with_fermi_level_at_valence_band_top_eV": {"0": 0.47, "-1": 0.51}, "formation_energy_with_fermi_level_in_mid_gap_eV": -0.04, "growth_for_these_energies": {"favours_the_defect": "most", "chemical_potentials_from_elements_at_0_K_eV": {"Ag": -0.13, "Cd": -1.03}, "in_equilibrium_with": ["the phases into which the crystal would decompose, in its place", "elemental Te", "solid SiTe₂ (structure by analogy)", "solid Ag₈SiTe₆ from Alexandria"]}, "opposite_growth": {"chemical_potentials_from_elements_at_0_K_eV": {"Ag": -0.12, "Cd": -1.02}, "in_equilibrium_with": ["the phases into which the crystal would decompose, in its place", "solid CdTe from the Materials Project", "solid Ag₈SiTe₆ from Alexandria", "solid Si₂Te₃ from our own calculations"], "adds_to_formation_energy_eV": 0.01}}, "structure": {"cell": {"a": 6.269, "c": 12.613}, "sites": [["Ag", "4d", 0, 0.5, 0.25], ["Cd", "2a", 0, 0, 0], ["Si", "2b", 0, 0, 0.5], ["Te", "8i", 0.2276, 0.2276, 0.3785]], "relaxed_in": "r²SCAN+rVV10", "starting_structure": "a calculated one, made by putting other elements into a structure from the Materials Project or the Crystallography Open Database and relaxing it with the learned potential PET-OMat"}, "ground_state": {"method": "r²SCAN+rVV10", "program": "our DFT code", "energy_above_hull_meV_per_atom": 13, "magnetic_order": "none"}, "notes_on_the_results": {"notes": ["Aligned by the mean electrostatic potential, HSE06's valence-band top lies 0.29 eV below r²SCAN+rVV10's, and its conduction-band bottom 0.19 eV above r²SCAN+rVV10's, whose gap is 0.64 eV with the supercell's settings. These values leave out spin–orbit coupling, which narrows the ground state's gap by 0.19 eV. Unless it is said below, a deep level stays put while those edges move, so its depth changes by that edge's shift.", "The level (0/−1) is shallow: no deeper state of its hole was found by a search that began in PBEsol, and a hydrogen-like model with a calculated band mass of 0.45 free-electron masses binds it by roughly 0.044 eV.", "At a charge of −1, it has 4 Te at 2.79 Å, where Cd had 4 Te at 2.86 Å.", "These energies put the crystal 13 meV per atom above its competing phases of other formulas, which is within the functional's error, so it is taken as level with them, which narrows the chemical potentials' range or fixes them.", "With the Fermi level at the valence-band top, the formation energy is 0.86 eV at a charge of +1. By these runs that charge is never stable, and in a larger cell the defect may not keep it.", "With the Fermi level less than 0.60 eV below the conduction-band bottom its energy is below zero, so it would form until it had pushed the Fermi level back."]}, "run_times": {"this_property": ["Our DFT code, r²SCAN single point, 2 runs (8 atoms): 8 s (36 k-points) and 8 s (147 k-points) on 4 vCPUs (AMD EPYC).", "Our DFT code, r²SCAN single point with band energies, 5 runs (8 atoms): from 7 s (5×5×5 k-mesh, bands at 11 k-points) to 16 s (5×5×5 k-mesh, bands at 61 k-points) on 4 vCPUs, summing to 55 s.", "Our DFT code, HSE06 single point with band energies (8 atoms, 75 k-points, bands at 2 k-points): 79 s on 16 vCPUs (AMD EPYC).", "Our DFT code, HSE06 single point (8 atoms, 75 k-points): 25 s on 16 vCPUs (Intel Xeon 6975P-C).", "Our DFT code, r²SCAN DFPT Γ-point phonons, permittivity and Born charges with their ground state (8 atoms, 147 k-points, further k-points of its own for the field's response): 4.5 min on 4 vCPUs (Intel Xeon 6975P-C).", "pydefect, finite-size charge corrections, 14 runs: 2 to 4 s each on 4 vCPUs, summing to 39 s.", "Its runs, timed or not, include those on the perfect crystal, and any on an element, but not those behind its hull of competing phases."]}}